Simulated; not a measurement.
{"reaction": "Zr(NMe2)4(thf) → Zr(NMe2)4 + THF", "what": "Loss of thf from tetrakis(dimethylamido)(tetrahydrofuran)zirconium as a neutral molecule, in the gas", "ligands": {"NMe2": "dimethylamido", "thf": "tetrahydrofuran"}, "about": "Each species is calculated as one uncharged molecule in vacuum, in its lowest form found, whatever its form in a real solid, liquid or vapour. Molecules are chosen to fill series, and some have never been made.", "series": ["Loss of thf from M(NMe2)4(thf) as a neutral molecule, in the gas", "Loss of L from Zr(NMe2)4L as a neutral molecule, in the gas", "Loss of thf from Zr(thf)Z4 as a neutral molecule, in the gas"], "method": {"program": "The DFT code, in Gaussian basis sets, with all electrons and scalar relativity (X2C).", "structures": "Shapes, conformers and spins were searched with the learned potential OrbMol-v2. The lowest few of each spin were then relaxed in PBE0-D3(BJ), which also gave the harmonic vibrations. That used x2c-TZVPPall on C and H, and the energies' basis on other atoms.", "energies": "Single points on those structures, each with a search for lower electronic states, in x2c-TZVPPall (quadruple zeta from K on) with added diffuse functions, and with no counterpoise correction. Open shells are unrestricted, and so is a singlet where that lowers it. Each species has the spin that is lowest in ωB97M-V, which is the main method. ωB97M(2) is a double hybrid.", "thermal_terms": "An ideal gas at 1 bar, of rigid rotors with PBE0-D3(BJ)'s unscaled harmonic vibrations. The entropy of modes under about 100 cm⁻¹ is damped by Grimme's formula. Only one conformer counts, so entropies and free energies of floppy molecules are rough. All the methods share these terms, and the spin–orbit shift.", "charges_and_bond_orders": "Intrinsic charges and spin populations come from the DFT code's own form of intrinsic atomic orbitals, and bond orders are Wiberg–Mayer indices in similar orbitals.", "spin_orbit_coupling": "Its shift is that of self-consistent two-component PBE0, in a triple-zeta basis with spin–orbit core potentials on heavy atoms. A light degenerate radical has its first-order lowering instead, and a free F, Cl or Br atom has its hydride's shift plus that lowering (an atom's from the DFT code's built-in PBE atom)."}, "check_against_measurements": "This reaction counts as unchecked, as the check had too few cases like it. On 25 measured binding enthalpies of neutral ligands (mostly CO on transition metals, and amines and ethers on group 13), ωB97M-V is off by a mean of 13 kJ/mol (12%), and misses the marks that were set beforehand.", "check_of_the_search": "Of 139 random reactions that were searched again, with 2.5 times the effort and other random starts, 0 of 263 species and 2 of 32 saddles came out over 4 kJ/mol lower. The largest fall in a barrier was 41 kJ/mol (13%). The reaction enthalpies moved by a mean of 0.1 kJ/mol (0.04%). That leaves out 1 whose repeat hadn't ended.", "products_less_reactants": {"enthalpy_at_298_K_kJ_per_mol": {"ωB97M-V": 57.2, "PBE0-D3(BJ)": 46.6, "r²SCAN-D4": 47.9, "ωB97M(2)": 54.2}, "agreement": "The 4 values agree on its sign. They span 11 kJ/mol, or 19% of ωB97M-V's.", "its_parts_kJ_per_mol": {"ωB97M-V electronic energy": 63.3, "spin–orbit shift": 0.0, "PBE0-D3(BJ) zero-point energy": -6.4, "heating to 298 K": 0.3}, "PBE0-D3(BJ)_entropy_at_298_K_J_per_mol_K": 186, "ωB97M-V_Gibbs_energy_at_1_bar_kJ_per_mol": {"298 K": 2, "500 K": -36, "700 K": -73}, "D3(BJ)_dispersion's_part_of_PBE0's_value_kJ_per_mol": 36.5}, "the_broken_bond_in_PBE0-D3(BJ)": {"ligand": "thf", "distances_Å": {"Zr–O": 2.491}, "bond_order": 0.18, "relaxed_force_constant_N_per_m": 40, "ligand's_intrinsic_charge_e": 0.1, "ligand's_Bader_charge_e": 0.01, "electronic_energy_to_part_the_unrelaxed_fragments_kJ_per_mol": 81, "their_relaxation_afterwards_kJ_per_mol": {"the rest": -27, "the ligand": -2}}, "ceilings_on_the_rate": {"method": "A rough ceiling, as no path was searched: the equilibrium constant, times the rate at which the two products would rejoin if every collision of hard spheres 5 Å across did so, and at most kT/h. A barrier to rejoining, a change of spin or the need to line up makes the real rate lower, perhaps by powers of ten. It's the forward rate alone, in the high-pressure limit, so a small molecule at a reactor's pressure can be far slower, and a surface far faster. The rates aren't checked against measurements, and an error of 10 kJ/mol changes one 8-fold at 300 °C. The methods share their entropies, whose error can be tenfold too, and isn't in the spread.", "200 °C": "In every method it's at the cap that kT/h sets, 10^13.0 per s, so the energies don't limit it.", "300 °C": "In every method it's at the cap that kT/h sets, 10^13.1 per s, so the energies don't limit it.", "400 °C": "In every method it's at the cap that kT/h sets, 10^13.1 per s, so the energies don't limit it."}, "species": [{"species": "Zr(NMe2)4(thf)", "name": "tetrakis(dimethylamido)(tetrahydrofuran)zirconium", "formula": "C12H32N4OZr", "spin": "singlet", "starts_relaxed": {"by the learned potential": 56, "by DFT, until clearly higher": 3}, "in_PBE0-D3(BJ)": {"bonds_to_the_centre": [{"ligand": "NMe2", "count": 3, "distances_Å": {"Zr–N": 2.067}, "bond_order": 0.89, "relaxed_force_constant_N_per_m": 256, "ligand's_intrinsic_charge_e": -0.37}, {"ligand": "NMe2", "count": 1, "distances_Å": {"Zr–N": 2.078}, "bond_order": 0.88, "relaxed_force_constant_N_per_m": 244, "ligand's_intrinsic_charge_e": -0.39}, {"ligand": "thf", "count": 1, "distances_Å": {"Zr–O": 2.491}, "bond_order": 0.18, "relaxed_force_constant_N_per_m": 40, "ligand's_intrinsic_charge_e": 0.1}], "angles_degrees": {"N–Zr–N": [94, 99, 116, 118, 121], "N–Zr–O": [80, 81, 87, 179]}, "centre's_charge_e": {"intrinsic": 1.39, "Bader": 2.44}, "dipole_moment_D": 3.73, "highest_filled_level_eV": -5.13, "orbital_gap_eV": 4.77, "zero_point_energy_kJ_per_mol": 1164.8, "entropy_at_298_K_J_per_mol_K": 735, "strongest_harmonic_infrared_bands_[cm⁻¹,km/mol]": [[986, 556], [1280, 201], [2940, 347], [2948, 785], [2975, 410]], "atoms_Å": "Zr 0.000 0.000 0.000; C -1.171 1.681 2.196; N 0.052 1.039 1.786; C 1.116 1.292 2.714; H -1.061 2.774 2.270; H -1.977 1.484 1.482; H -1.516 1.324 3.179; H 2.035 0.805 2.385; H 0.881 0.922 3.725; H 1.326 2.370 2.819; C 2.352 -1.755 0.960; N 1.951 -0.650 0.134; C 3.076 0.053 -0.417; H 2.933 -2.506 0.400; H 1.481 -2.266 1.380; H 2.983 -1.434 1.805; H 2.747 0.902 -1.024; H 3.692 -0.593 -1.063; H 3.745 0.447 0.365; C -2.591 -1.774 -0.317; N -1.466 -1.387 0.490; C -1.535 -1.975 1.803; H -2.550 -1.304 -1.303; H -3.547 -1.489 0.148; H -2.632 -2.864 -0.479; H -2.474 -1.718 2.319; H -0.715 -1.620 2.431; H -1.482 -3.075 1.767; C -1.439 1.667 -2.266; N -0.398 1.587 -1.281; C 0.252 2.858 -1.090; H -1.943 0.705 -2.387; H -1.057 1.961 -3.258; H -2.207 2.409 -1.995; H -0.460 3.647 -0.802; H 1.002 2.798 -0.297; H 0.760 3.204 -2.005; C 1.542 -2.824 -2.597; C 1.783 -1.636 -3.542; C 0.556 -0.743 -3.341; O -0.100 -1.225 -2.167; C 0.102 -2.638 -2.153; H 1.699 -3.789 -3.079; H 2.203 -2.761 -1.734; H 1.864 -1.950 -4.583; H 2.701 -1.111 -3.283; H -0.139 -0.824 -4.183; H 0.785 0.306 -3.169; H -0.115 -2.988 -1.146; H -0.600 -3.100 -2.856"}}, {"species": "Zr(NMe2)4", "name": "tetrakis(dimethylamido)zirconium (TDMAZ)", "formula": "C8H24N4Zr", "spin": "singlet", "starts_relaxed": {"by the learned potential": 32, "by DFT, until clearly higher": 2}, "in_PBE0-D3(BJ)": {"bonds_to_the_centre": [{"ligand": "NMe2", "count": 4, "distances_Å": {"Zr–N": 2.047}, "bond_order": 0.94, "relaxed_force_constant_N_per_m": 269, "ligand's_intrinsic_charge_e": -0.34}], "angles_degrees": {"N–Zr–N": [108, 109, 110, 111]}, "centre's_charge_e": {"intrinsic": 1.39, "Bader": 2.39}, "dipole_moment_D": 0.2, "highest_filled_level_eV": -5.68, "orbital_gap_eV": 5.37, "zero_point_energy_kJ_per_mol": 851.0, "entropy_at_298_K_J_per_mol_K": 625, "strongest_harmonic_infrared_bands_[cm⁻¹,km/mol]": [[541, 218], [984, 569], [1287, 212], [2960, 1021], [2992, 412]], "atoms_Å": "Zr 0.000 0.000 0.000; C -2.975 0.766 -0.880; N -1.595 0.504 -1.180; C -1.305 0.581 -2.590; H -3.282 1.771 -1.206; H -3.647 0.049 -1.376; H -3.153 0.695 0.195; H -1.902 -0.133 -3.176; H -0.250 0.349 -2.787; H -1.496 1.584 -3.000; C 2.268 -2.052 -0.642; N 0.865 -1.734 -0.676; C 0.091 -2.760 -1.329; H 2.686 -2.181 -1.652; H 2.837 -1.256 -0.154; H 2.462 -2.985 -0.092; H -0.968 -2.485 -1.364; H 0.164 -3.724 -0.803; H 0.422 -2.931 -2.364; C 2.409 1.508 1.038; N 1.392 1.513 0.017; C 1.496 2.656 -0.850; H 2.286 0.649 1.708; H 2.371 2.412 1.664; H 3.422 1.449 0.613; H 0.708 2.642 -1.607; H 1.401 3.602 -0.295; H 2.463 2.687 -1.374; C -1.067 0.834 2.648; N -0.641 -0.333 1.916; C -0.687 -1.531 2.709; H -0.995 1.735 2.028; H -2.113 0.753 2.982; H -0.451 1.009 3.543; H -0.350 -2.388 2.124; H -0.043 -1.458 3.599; H -1.704 -1.745 3.067"}}, {"species": "THF", "name": "tetrahydrofuran", "formula": "C4H8O", "smiles": "C1CCOC1", "spin": "singlet"}], "run_times": ["search over shapes, conformers and spins, with the learned potential OrbMol-v2, 3 runs (13 to 50 atoms): 16 to 1,681 s each on 4 vCPUs (AMD EPYC).", "PBE0-D3(BJ) relaxations and vibrations, in the DFT code (50 atoms): 825 s on 32 vCPUs (AMD EPYC).", "single points in four functionals, with PBE0's charges and bond orders, in the DFT code (50 atoms): 353 s on 32 vCPUs (AMD EPYC).", "PBE0-D3(BJ) relaxations and vibrations, in the DFT code (37 atoms): 526 s on 16 vCPUs (AMD EPYC).", "single points in four functionals, with PBE0's charges and bond orders, in the DFT code (37 atoms): 180 s on 16 vCPUs (AMD EPYC).", "PBE0-D3(BJ) relaxations and vibrations, in the DFT code (13 atoms): 22 s on 4 vCPUs (AMD EPYC).", "single points in four functionals, with PBE0's charges and bond orders, in the DFT code (13 atoms): 46 s on 4 vCPUs (AMD EPYC).", "PBE0 single points without and with spin–orbit coupling, in the DFT code, 2 runs (37 to 50 atoms): 14 to 59 s each on 16 vCPUs (AMD EPYC).", "PBE0 single points without and with spin–orbit coupling, in the DFT code (13 atoms): 5 s on 4 vCPUs (AMD EPYC).", "PBE0-D3(BJ) single points of the two unrelaxed fragments, in the DFT code (37 atoms): 33 s on 16 vCPUs (Intel Xeon)."]}